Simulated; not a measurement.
{"formula": "VCrFe14", "space_group": "Cmmm", "property": "orbital make-up of the electronic states", "method": {"name": "r²SCAN, with Löwdin's projections of the states", "program": "our DFT code", "known_error": "In our tests on 61 crystals, our DFT code and VASP agreed within 0.05 eV on a centre and 1 point on a share nine times in ten, but another choice of orbitals often changes a share by 10 to 60% of itself, and typically moves a centre by 0.1 eV, or by 0.3 for an early metal's d and 0.7 for a metal's p."}, "notes": ["Our DFT code projects the states on free atoms' orbitals, made orthogonal by Löwdin's method, and our own script averages over energy, so counts and shares are approximate.", "A shell's centre is the mean energy of the middle 80% of its filled states, over all its element's atoms, and its marks are the means around their 10% and 90% points. Its count includes its share of the bonds, so a formally empty shell has one too.", "Energies are from the Fermi level, and states are counted down to −12 eV, or −17 for V 3d and Cr 3d. A shell may have gaps between its marks, so its centre is a mean and needn't be a level. Weight in a distant band can pull a mark far out, and the centre too.", "Densities of states are of both spins, and are converged to about 5%, except beside narrow peaks and in dips. Those at the Fermi level are averaged over about 0.1 eV, so beside a steep edge they take in its tail.", "The rest of the states lies in shells that aren't named, such as most elements' outer s, or in no orbital, as between the atoms. Most metals' empty p shells aren't projected on, so their neighbours' counts and shares take in part of that weight.", "The remaining notes are on the crystal's structure and ground state.", "r²SCAN puts the magnetic metals Cr, Fe and Co too low in energy beside many of their compounds, so one that has been made can seem unstable, most of all where that element is among its competing phases.", "r²SCAN can give a metal moments that are too large, or that the real one lacks, and can choose the wrong order."], "structure": {"cell": {"a": 5.846, "b": 8.044, "c": 8.034}, "sites": [["V", "2a", 0, 0, 0], ["Cr", "2b", 0.5, 0, 0], ["Fe", "2c", 0.5, 0, 0.5], ["Fe", "2d", 0, 0, 0.5], ["Fe", "4e", 0.25, 0.25, 0], ["Fe", "4f", 0.25, 0.25, 0.5], ["Fe", "8n", 0, 0.2507, 0.2503], ["Fe", "8o", 0.2484, 0, 0.2519]], "relaxed_in": "r²SCAN", "starting_structure": "a calculated one from the Alexandria database"}, "values": {"filled_shells": {"V 3d": {"electrons_per_atom": 3.9, "centre_eV": -2.58, "lower_mark_eV": -4.5, "upper_mark_eV": -1.0}, "Cr 3d": {"electrons_per_atom": 5.0, "centre_eV": -3.16, "lower_mark_eV": -4.6, "upper_mark_eV": -1.2}, "Fe 3d": {"electrons_per_atom": 6.8, "centre_eV": -2.5, "lower_mark_eV": -4.5, "upper_mark_eV": -0.8}}, "states_at_the_fermi_level_per_eV_per_atom": 0.45, "mean_states_per_eV_per_atom_in_ranges_from_the_fermi_level": {"−1.5 to 0 eV": 1.2, "−0.3 to 0 eV": 0.6, "0 to 0.3 eV": 0.47, "0 to 1.5 eV": 0.75}, "shares_at_the_fermi_level_percent": {"Fe 3d": 69, "Cr 3d": 7, "V 3d": 5, "the rest": 19}, "states_at_the_fermi_level_per_eV_per_atom_of_its_element": {"V 3d": 0.35, "Cr 3d": 0.53, "Fe 3d": 0.35}}, "ground_state": {"method": "r²SCAN", "program": "our DFT code", "energy_above_hull_meV_per_atom": 30, "magnetic_order": "ferrimagnetic"}, "notes_on_the_results": {"notes": ["Within 1.5 eV of the Fermi level the density of states, per eV and atom and averaged over about 0.1 eV, is highest (1.75) at the lower end of that range. Within 1.5 eV of the Fermi level it is lowest (0.43) at +0.05 eV."]}, "run_times": {"this_property": ["Our DFT code, r²SCAN single point with density of states (16 atoms, 320 k-points, 1,568-point k-mesh for the density of states, spin-polarised): 3.0 min on 16 vCPUs (Intel Xeon)."]}}